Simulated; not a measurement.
{"material": "amorphous Zr₅₀Hf₂₇La₂₃ oxide", "nominal_atomic_percent": {"Hf": 9.36, "La": 7.97, "O": 65.34, "Zr": 17.33}, "how_its_cells_were_made": "The learned potential PET-MAD-S 1.6 cooled 6 melts of about 100 atoms (starting temperature 4200 to 4500 K) at 92 to 99 K/ps, with its pressure corrected to DFT's, to 45% of their starting temperature, and then to 300 K in a few ps. VASP, in r²SCAN+rVV10 without spin, then relaxed each glass's atoms and volume at 0 K. Springs kept the hot anions from pairing. So fast a quench leaves more disorder than a real glass has, and the composition may really crystallise or unmix.", "cell": "Number 5 of 6. One cell's values scatter about the glass's.", "atoms_in_the_cell": {"Hf": 9, "La": 8, "O": 64, "Zr": 17}, "structure": {"method": "A learned potential's quench, last relaxed in r²SCAN+rVV10 by our DFT code.", "cubic_cell_side_angstrom": 10.846, "positions_angstrom": {"Hf": [[4.46, 9.69, 9.19], [3.27, 5.69, 3.48], [9.39, 9.9, 3.04], [8.82, 4.94, 7.29], [6.63, 1.52, 4.36], [10.02, 10.14, 10.74], [0.91, 1.2, 3.07], [10.07, 1.5, 5.63], [5.49, 7.15, 0.67]], "La": [[3.44, 1.74, 0.78], [5.38, 5.11, 6.27], [7.18, 7.04, 3.74], [4.13, 9.6, 3.05], [7.84, 0.57, 8.26], [1.3, 10.79, 7.9], [10.79, 7.03, 9.22], [10.7, 3.12, 9.4]], "O": [[7.79, 4.99, 5.44], [2.93, 9.09, 8.09], [6.12, 1.95, 9.02], [5.3, 2.46, 5.88], [6.95, 5.49, 8.11], [3.05, 1.16, 6.42], [1.86, 4.08, 10.44], [6.61, 5.77, 1.72], [0.16, 5.03, 7.69], [5.92, 7.37, 5.56], [7.56, 9.26, 7.08], [1.79, 6.41, 2.11], [5.06, 2.35, 3.26], [10.7, 10.8, 4.37], [7.52, 3.65, 0.52], [8.92, 7.06, 7.55], [4.11, 7.17, 2.25], [7.52, 3.21, 3.09], [3.04, 4.2, 5.17], [3.68, 8.92, 5.44], [5.07, 0.19, 1.28], [0.74, 8.95, 10.48], [7.41, 7.05, 10.58], [2.45, 3.38, 7.98], [9.18, 5.22, 9.57], [9.98, 3.71, 5.83], [10.61, 6.16, 0.71], [9.83, 2.27, 3.51], [3.43, 0.7, 9.34], [9.89, 7.0, 5.13], [5.74, 10.62, 4.67], [9.1, 9.1, 9.27], [4.81, 3.92, 8.3], [9.88, 10.7, 6.85], [0.59, 8.44, 7.01], [10.79, 8.55, 2.7], [4.06, 8.51, 10.8], [4.89, 5.72, 10.22], [1.25, 2.3, 4.79], [6.48, 9.62, 9.88], [8.25, 0.84, 0.02], [3.17, 6.07, 7.33], [6.24, 8.65, 2.0], [8.39, 3.17, 8.29], [8.69, 9.28, 1.24], [10.74, 0.78, 9.61], [2.89, 0.88, 3.31], [0.36, 2.1, 7.23], [10.29, 0.49, 1.7], [2.3, 9.73, 1.72], [5.4, 8.14, 8.1], [2.17, 6.71, 9.94], [3.21, 4.18, 2.22], [1.94, 6.79, 4.72], [0.35, 4.69, 3.47], [9.01, 5.86, 2.81], [8.07, 1.55, 5.73], [8.37, 9.06, 4.52], [5.03, 3.29, 0.34], [7.69, 0.55, 2.73], [5.35, 10.81, 7.6], [5.21, 5.21, 3.82], [1.33, 2.42, 1.6], [9.98, 3.65, 1.01]], "Zr": [[2.17, 8.01, 0.78], [6.86, 10.29, 0.92], [8.67, 5.5, 0.66], [9.19, 4.2, 4.04], [8.73, 2.11, 1.6], [1.09, 4.5, 1.44], [4.36, 1.91, 7.83], [7.33, 7.81, 8.7], [6.51, 3.84, 9.5], [3.2, 5.11, 9.21], [0.14, 6.79, 3.52], [1.29, 3.84, 6.41], [5.72, 3.95, 2.11], [2.46, 7.76, 6.52], [3.47, 2.21, 4.74], [5.59, 9.25, 6.22], [9.43, 8.68, 6.29]]}}, "density": {"method": "The volume that VASP's r²SCAN+rVV10 gave after the learned potential's quench.", "known_error": "It was 4% from the measured density (root mean square) in 45 oxide glasses and dense films.", "g_per_cm3": 6.89}, "thermal_conductivity": {"method": "Calculated by the harmonic theory of Allen and Feldman, in r²SCAN+rVV10 without spin, by our plane-wave PAW DFT code. That relaxed the cell's atoms again at its volume, to 0.003 eV/Å, and found its force constants by perturbation theory, at 500 eV and Γ. They were interpolated to 4×4×4 wavevectors, with the long-ranged forces of the Born charges. A mode's diffusivity sums its couplings to the others by the heat flux, and we gave that sum's delta function a Gaussian's standard deviation of 1.1 meV, which is four spacings of the lower half of the modes. The modes have Bose–Einstein statistics, and the structure is frozen at every temperature. Anharmonicity, the long free paths of sound waves, any electrons' heat and a film's interfaces are left out.", "known_error": "It usually reads low, and it failed its check on films. For about 55 bulk oxide glasses at room temperature, it gave a median 0.8 of the measured value, and 0.65 to 1.1 for eight in ten. About a quarter of those were measured as diffusivities, which we multiplied by our own heat capacities. For 19 oxide and nitride films the median was 0.8 too, but that range was 0.5 to 1.6, and it predicted the changes between one laboratory's films no better than assuming none. In–Zn and In–Ga–Zn oxides read 0.45 to 0.75, and no oxide of Hf or Zr could be checked. Other temperatures are nearly unchecked, and the cold values can be much lower still, as Si₃N₄'s was at 100 K.", "cautions": ["Some of these results are doubtful; see the notes after them."], "at_300_k_w_per_m_k": 0.873, "along_x_y_and_z_at_300_k_w_per_m_k": [0.918, 0.843, 0.858], "by_temperature_w_per_m_k": {"100 K": 0.435, "150 K": 0.605, "200 K": 0.728, "250 K": 0.814, "300 K": 0.873, "400 K": 0.945, "500 K": 0.985, "600 K": 1.01}, "notes_on_the_results": {"cautions": ["In this cell, the Bragg reflections are near or over our limit for a glass, so there may be some crystalline order."]}}, "dielectric_response": {"method": "Perturbation theory in r²SCAN+rVV10 by our DFT code, on a shifted 2×2×2 mesh, with the ions' part from the harmonic modes at Γ. One soft mode can dominate that part in a cell.", "known_error": "These weren't themselves checked against measurements. In 356 oxide cells both constants were a median 2% above those of a method in VASP, whose static constant erred by about 25% against measured oxides. That one was 1.6 to 1.8 times too high for five of nine films with much La or Zr, and only 0.4 to 0.6 of the four highest measured constants, those of Nb₂O₅, SrTa₂O₆, LaLuO₃ and a bismuth borate.", "electronic_dielectric_constant": 4.61, "static_dielectric_constant": 27.2, "mean_born_charges_e": {"Hf": 5.01, "La": 4.31, "O": -2.6, "Zr": 5.13}}, "run_times": ["r²SCAN+rVV10 relaxation, perturbation theory with a field and Allen–Feldman sums in our DFT code (98 atoms): 695 s on 16 vCPUs (AMD EPYC)."]}